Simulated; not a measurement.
{"formula": "Hf8RuTe6", "space_group": "Pmmn", "property": "electric field gradients and quadrupole couplings", "method": {"name": "r²SCAN", "program": "dft", "known_error": "In our tests on 74 crystals, 83 quadrupole couplings of various elements lay typically 10% from the measured ones, and within 25% four times in five, though small ones can be far off."}, "notes": ["The gradients are for atoms at rest. Vzz is the tensor's principal value of largest size. A coupling is the size of eQVzz/h, for the isotope's tabulated quadrupole moment Q (Stone, IAEA, INDC(NDS)-0833, 2021). A site's number counts its element's sites in the structure's order.", "Spin–orbit coupling is left out, which can move the gradients at and beside Hf and Te. In our tests it moved some heavy elements' by next to nothing, and Bi's in Bi₂Se₃ by over half."], "caution": "Some of these results are doubtful; see the notes after them.", "structure": {"origin_choice": 2, "cell": {"a": 3.768, "b": 26.16, "c": 7.703}, "sites": [["Hf", "2a", 0.25, 0.25, 0.06], ["Hf", "2b", 0.25, 0.75, 0.5696], ["Hf", "4e", 0.25, 0.1507, 0.4465], ["Hf", "4e", 0.25, 0.5518, 0.4389], ["Hf", "4e", 0.25, 0.6815, 0.2332], ["Ru", "2a", 0.25, 0.25, 0.7118], ["Te", "4e", 0.25, 0.0478, 0.2846], ["Te", "4e", 0.25, 0.0932, 0.8003], ["Te", "4e", 0.25, 0.6682, 0.8435]], "relaxed_in": "r²SCAN", "starting_structure": "a calculated one from the Materials Cloud three-dimensional crystals database, as copied in the data set Massive Atomic Diversity"}, "values": {"sites": {"Hf1": {"Vzz_1e21_V_per_m2": -26.1, "asymmetry": 0.09, "Vzz_axis": "along c (towards a neighbouring Ru)", "isotope": "177Hf", "quadrupole_coupling_size_MHz": 2129, "highest_NQR_line_MHz": 456}, "Hf2": {"Vzz_1e21_V_per_m2": -6.91, "asymmetry": 0.55, "Vzz_axis": "along a", "isotope": "177Hf", "quadrupole_coupling_size_MHz": 563, "highest_NQR_line_MHz": 117}, "Hf3": {"Vzz_1e21_V_per_m2": 16.0, "asymmetry": 0.1, "Vzz_axis": "towards a neighbouring Te", "isotope": "177Hf", "quadrupole_coupling_size_MHz": 1307, "highest_NQR_line_MHz": 280}, "Hf4": {"Vzz_1e21_V_per_m2": -8.84, "asymmetry": 0.37, "Vzz_axis": "along b", "isotope": "177Hf", "quadrupole_coupling_size_MHz": 720, "highest_NQR_line_MHz": 152}, "Hf5": {"Vzz_1e21_V_per_m2": 8.43, "asymmetry": 0.58, "Vzz_axis": "at 68° to its shortest bond (to Ru)", "isotope": "177Hf", "quadrupole_coupling_size_MHz": 687, "highest_NQR_line_MHz": 142}, "Ru": {"Vzz_1e21_V_per_m2": 10.4, "asymmetry": 0.11, "isotope": "101Ru", "quadrupole_coupling_size_MHz": 116, "highest_NQR_line_MHz": 34.8}, "Te1": {"Vzz_1e21_V_per_m2": -5.01, "asymmetry": 0.91}, "Te2": {"Vzz_1e21_V_per_m2": 11.6, "asymmetry": 0.41}, "Te3": {"Vzz_1e21_V_per_m2": 3.94, "asymmetry": 0.91}}}, "ground_state": {"method": "r²SCAN", "program": "dft", "energy_above_hull_meV_per_atom": 32, "magnetic_order": "none"}, "notes_on_the_results": {"notes": ["At Ru, Te1, Te2 and Te3, a coarser mesh of k-points may change the gradient by up to a quarter, or by 0.04 × 10²¹ V/m² where it is small.", "Where the asymmetry is near 1, Vzz's sign and axis say little."]}, "run_times": {"this_property": ["r²SCAN single point with electric field gradients, 2 runs (30 atoms): 46 s (72 k-points) and 92 s (168 k-points) on 16 vCPUs (AMD EPYC)."]}}